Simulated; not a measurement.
{"formula": "KNaHgS2", "space_group": "Cmme", "property": "refractive index and optical absorption", "method": {"name": "r²SCAN+rVV10 by independent particles, moved to HSE06's gap, without excitons, local fields, phonons or spin–orbit coupling", "program": "dft", "known_error": "In our tests on 54 crystals with direct gaps over 1.2 eV, it missed the refractive index measured below the gap by 3% on average, while Abbe numbers were about a quarter too high, and absorption near the edge was often only half the measured."}, "notes": ["If p, d or f levels of Hg form a band edge, spin–orbit coupling mixes them, which can brighten a weak or forbidden transition, though not one that parity forbids, and can shrink the spread between polarisations.", "The onsets share the error of HSE06's gap. In our tests on 150 semiconductors to which it gave 1 to 4 eV, HSE06 missed the measured gap by 0.3 eV on average, and was up to about 1 eV too narrow in ionic ones.", "The remaining notes are on the crystal's structure and ground state.", "The gap in r²SCAN+rVV10 is typically 20 to 30% too narrow, by our tests."], "values": {"refractive_index_at_long_wavelengths": 2.1, "electronic_permittivity": 4.41, "refractive_index_at_589_nm": 2.21, "refractive_index_at_589_nm_by_polarisation": {"along a": 2.07, "along b": 2.34, "along c": 2.21}, "birefringence_at_long_wavelengths": 0.231, "birefringence_at_589_nm": 0.277, "abbe_number": 13, "onset_of_direct_absorption_at_1_per_μm_eV": 3.58, "onset_above_band_gap_eV": 0.48, "onset_of_direct_absorption_at_10_per_μm_eV": 3.92, "direct_absorption_at_589_nm_per_μm": 0, "efficiency_of_an_ideal_solar_cell_0.5_μm_thick_by_direct_absorption_percent": 1.1}, "structure": {"cell": {"a": 6.314, "b": 14.165, "c": 5.979}, "sites": [["K", "4g", 0, 0.25, 0.2745], ["Na", "4a", 0.25, 0, 0], ["Hg", "4d", 0, 0, 0.5], ["S", "8m", 0, 0.1235, 0.7575]], "relaxed_in": "r²SCAN+rVV10", "starting_structure": "a calculated one from the Alexandria database"}, "ground_state": {"method": "r²SCAN+rVV10", "program": "dft", "energy_above_hull_meV_per_atom": 30, "magnetic_order": "none"}, "notes_on_the_results": {"notes": ["Every transition is moved up by 0.67 eV, which makes the least direct gap 3.14 eV, as in HSE06. The band gap in HSE06 is 3.09 eV, and without phonons nothing is absorbed between the two.", "The transition across r²SCAN+rVV10's least direct gap, at Γ, is forbidden or nearly so: its Kane energy 2|p|²/m is under 0.01 eV. The first transition at that point whose mean Kane energy is 1 eV or more lies 0.62 eV higher.", "Direct absorption that is under 1 per μm, but can still matter in a thick piece, begins at the least direct gap of 3.14 eV.", "Some polarisation reaches 1 per μm at 3.48 eV, and at 3.88 eV all of them do, a spread of 0.40 eV. By axis, it is first reached at 3.60 eV along a, 3.48 eV along b and 3.88 eV along c.", "Up to 10 eV, the mean ε₂, smoothed by 0.1 eV, has peaks of 7.4 at 5.9 eV and 3.6 at 8.6 eV.", "Sunlight (AM1.5G) offers 1.4 mA/cm² above the band gap of 3.09 eV, of which a film 500 nm thick on a mirror, with no reflection at its front, absorbs 0.4. With only the radiative loss of a perfect absorber with that gap, a film's efficiency would be 1.1%."]}, "run_times": {"this_property": ["HSE06 single point with band energies (10 atoms, 36 k-points, bands at 5 k-points): 17 s on 16 vCPUs (Intel Xeon).", "r²SCAN+rVV10 single point with independent-particle optics (10 atoms, 64 k-points, 32-point k-mesh for the optics, 99 bands, k·p interpolation between the k-points): 52 s on 4 vCPUs (Intel Xeon).", "r²SCAN+rVV10 single point with independent-particle optics (10 atoms, 64 k-points, 1 k-point for the optics, 19 empty bands): 24 s on 4 vCPUs (Intel Xeon).", "Together these used 9.6 vCPU-minutes."]}}